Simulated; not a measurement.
{"material": "amorphous Si₅₃Ca₄₇ oxynitride with 37% N", "family": "silicate glasses and oxynitrides", "design": {"base": "Si", "second": "Ca", "second_percent": 47, "third": null, "third_percent": 0, "fourth": null, "fourth_percent": 0, "nitrogen": 37}, "nominal_atomic_percent": {"Ca": 20.51, "N": 20.85, "O": 35.5, "Si": 23.13}, "method": "The learned potential PET-MAD-S 1.6 cooled 6 melts of about 97 atoms (starting temperature 3800 to 4200 K) at 84 to 93 K/ps, with its pressure corrected to DFT's, to 45% of their starting temperature, and then to 300 K in a few ps. r²SCAN+rVV10 then relaxed each glass's atoms and volume at 0 K. Springs kept the hot anions from pairing. So fast a quench leaves more disorder than a real glass has, and the composition may really crystallise or unmix. VASP then calculated the cells in r²SCAN+rVV10 at one k-point, without spin. A cell counts as relaxed if no force is over 0.15 eV/Å. A learned potential proposes how the ions follow a strain or a field, and directions in which it slides are pinned. That can leave one cell's modulus a fifth too high. The moduli are Voigt's averages, an upper bound. Neighbours are counted within 1.32 times the cation's usual distance to its three nearest anions, and their means are over the cations. The mean bond length averages each kind of bond's median. The formation energy is from the elements' crystals and molecules, whose runs had their own cutoff and k-meshes, with no correction. The electrons' responses are plain r²SCAN's. The spectrum is of independent electrons on a finer mesh, with the empty bands raised by HSE06's shift. Tauc's line is fitted where α is 30,000 to 200,000 per cm, and no gap is given where it ends well below the cells' lowest transitions. The index is at 633 nm, from ε∞ in a finite field, with that spectrum's dispersion.", "check_against_measurements": {"summary": "Against measurements on dense films and bulk glasses of oxides and oxynitrides, this method's mean error, and its root-mean-square error in a change, were: density 1% low and 5% (45 cases); Young's modulus 18% low and 21% (29 cases); index 1% high and 3% (34 cases); dielectric constant κ 3% low and 37% (76 cases); Tauc gap 13% low and 23% (31 cases, and 1 with no value). Over amorphous materials of all sorts, they were 1% high and 2% for 50 bond lengths, and 1% high and 13% for 53 coordination numbers. No formation energy or thermal conductivity was compared.", "properties": {"density": {"bar": "met", "least_change_taken_as_resolved": "12%"}, "Young's modulus": {"bar": "missed, with an error in a change of 21% (23% among films), against a bar of 11% and 64% for predicting no change", "least_change_taken_as_resolved": "26%"}, "refractive index": {"bar": "missed, with an error in a change of 4.1% among films, against a bar of 3.5% and 19% for predicting no change", "least_change_taken_as_resolved": "7%"}, "dielectric constant κ": {"bar": "missed, with an error in a change of 37% (45% among films), against a bar of 15% and 90% for predicting no change", "least_change_taken_as_resolved": "57%"}, "Tauc gap": {"bar": "missed, with an error in a change of 23%, against a bar of 9% and 39% for predicting no change", "least_change_taken_as_resolved": "26%"}, "mean bond length": {"bar": "missed, with an error in a change of 2.7% among films, against a bar of 2% and 22% for predicting no change", "least_change_taken_as_resolved": "4%"}, "mean coordination number": {"bar": "missed, with an error in a change of 13% (15% among films), against a bar of 10% and 69% for predicting no change", "least_change_taken_as_resolved": "17%"}}}, "density_g_per_cm3": {"mean": 2.952, "standard_error": 0.017, "cells": 6}, "youngs_modulus_gpa": {"mean": 109.608, "standard_error": 5.435, "cells": 6}, "refractive_index": {"mean": 1.813, "standard_error": 0.004, "cells": 4}, "static_dielectric_constant": {"mean": 10.79, "standard_error": 0.189, "cells": 4}, "tauc_gap_ev": {"mean": 4.919, "standard_error": 0.107, "cells": 4}, "mean_coordination": {"mean": 4.973, "standard_error": 0.05, "cells": 6}, "mean_bond_length_angstrom": {"mean": 2.114, "standard_error": 0.009, "cells": 6}, "formation_energy_ev_per_atom": {"mean": -2.493, "standard_error": 0.006, "cells": 6}, "reuss_lower_bound_on_youngs_modulus_gpa": 104.689, "neighbours": {"Ca": {"N": {"number": 1.942, "median_distance_angstrom": 2.51}, "O": {"number": 4.142, "median_distance_angstrom": 2.399}}, "N": {"Ca": {"number": 1.91, "median_distance_angstrom": 2.51}, "Si": {"number": 2.107, "median_distance_angstrom": 1.704}}, "O": {"Ca": {"number": 2.401, "median_distance_angstrom": 2.399}, "Si": {"number": 1.357, "median_distance_angstrom": 1.656}}, "Si": {"N": {"number": 1.904, "median_distance_angstrom": 1.704}, "O": {"number": 2.081, "median_distance_angstrom": 1.656}}}, "spectrum": {"note": "Near and below the gap it includes the defect states that so fast a quench leaves.", "photon_energy_ev": [3.9, 4.4, 4.9, 5.4, 5.9, 6.4, 6.9, 7.4, 7.9], "epsilon_2": [0.0, 0.011, 0.057, 0.152, 0.42, 0.786, 1.351, 1.975, 2.438]}, "notes_on_the_results": {"remarks": ["HSE06's highest filled and lowest empty levels at Γ, which may be a defect's, lie 4.02, 4.34, 4.52, 4.16 eV apart in the cells. It puts the six levels on each side of the gap 1.01 eV further apart, on average, than r²SCAN does.", "Tauc's line is fitted to the cells' mean r²SCAN spectrum of independent electrons, raised by that much, where α is 30,000 to 200,000 cm⁻¹. α first reaches 10,000 cm⁻¹ at 5.15 eV and 100,000 cm⁻¹ at 6.30 eV.", "The cells' own indices are 1.813, 1.824, 1.803, 1.813, and those cells' mean density is 2.947 g/cm³."]}, "run_times": ["melt and quench on the learned potential PET-MAD-S 1.6 (with VASP's single points, to correct its pressure), 6 runs (96 to 103 atoms): 5,352 to 6,478 s each on 4 vCPUs (Intel Xeon).", "r²SCAN+rVV10 relaxation in VASP, 6 runs (96 to 103 atoms): 194 to 386 s each on 16 vCPUs (AMD EPYC, Intel Xeon).", "r²SCAN response to a field in VASP, 4 runs (96 to 97 atoms): 689 to 1,609 s each on 16 vCPUs (AMD EPYC, Intel Xeon).", "r²SCAN+rVV10 force constants in VASP, 4 runs (96 to 97 atoms): 455 to 822 s each on 16 vCPUs (AMD EPYC, Intel Xeon).", "r²SCAN+rVV10 elastic constants in VASP, 6 runs (96 to 103 atoms): 521 to 778 s each on 16 vCPUs (AMD EPYC, Intel Xeon).", "HSE06 levels in VASP, 4 runs (96 to 97 atoms): 130 to 193 s each on 16 vCPUs (AMD EPYC, Intel Xeon).", "r²SCAN optical spectrum in VASP, 4 runs (96 to 97 atoms): 415 to 726 s each on 16 vCPUs (AMD EPYC, Intel Xeon)."]}